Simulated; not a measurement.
{"material": "amorphous SiO₂/largely crystalline HfO₂ with an oxide layer of 75% Po and 25% In", "family": "dipole layers between amorphous silica and largely crystalline hafnia", "design": {"dopant": "Po", "codopant": "In", "share": 25}, "added_cations_1e14_per_cm2": {"In": 1.81, "Po": 5.44}, "method": "Learned potentials made this structure. NEP89 quenched the two films, and PET-MAD relaxed them, and then, with every mass set to 25 u, melted the middle of the stack at 5000 K, held it at 3200 K for 4.5 ps, cooled it to 1400 K in 9 ps and then to 100 K, and relaxed it. r²SCAN at 500 eV (PAW, Γ point, dipole correction) then relaxed it for up to 12 steps, towards 0.12 eV/Å. Atoms tagged 0 stayed where the potentials put them, and those tagged 2 moved as one body. The undoped stacks' and crystalline oxides' values were calculated beforehand in the DFT code, with the same PAW files. A threshold shift is the vacuum step of a blank, which is the same stack with a layer of HfO₂, less this stack's.", "check_against_measurements": "This method missed its check: for six elements, differences between mean shifts were 0.32 V off, where 0.25 was allowed and predicting no change gives 0.44. That supports a large change's direction, and not its size. The other quantities are unchecked. No measured shift was compared for In. No measured shift was compared for Po.", "limits": "There is no silicon channel, gate metal or fixed charge, and the layer was put at the interface by hand. The potentials have no explicit long-range electrostatics. PET-MAD's energies favour large dipoles more than r²SCAN's do, so it probably exaggerates differences between layers. The slab's free faces can set its gap. The melt's height is fixed by an assumed volume for each oxide, which the added thickness mostly repeats.", "note": "This is one small glass. Its step scatters from glass to glass by 0.6 to 1.2 V, depending on the layer, so only the mean of many is a prediction. A state's shares are as the DFT code divides it among the atoms, and another division would give other shares.", "zero_of_the_shifts": "The blank only adds HfO₂ to HfO₂, which should shift nothing, yet its vacuum step lies 0.26 ± 0.05 V from that of the stack with no layer, for an unknown cause. So the zero of these shifts is unsure by about that much, and those from the blank were mostly more negative than the measured ones.", "threshold_shift_of_all_cells_V": {"mean": -0.716, "standard_error": 0.068, "cells": 125, "mean_from_the_stack_with_no_layer": -0.455}, "r2SCAN": {"vacuum_step_hafnia_less_silica_eV": -0.161, "slab_gap_eV": 2.338, "highest_filled_state_shares": {"Si": 0.0, "O": 0.96, "Hf": 0.04, "Po": 0.0, "In": 0.0}, "lowest_empty_state_shares": {"Si": 0.01, "O": 0.48, "Hf": 0.06, "Po": 0.45, "In": 0.01}, "threshold_shift_V": -1.319, "largest_force_left_eV_per_angstrom": 0.141, "dopants": {"In": {"effective_coordination_number": 4.39, "oxygen_bond_angstrom": 2.11, "share_of_its_oxygens_on_Si": 0.56, "share_of_its_oxygens_on_Hf": 0.33}, "Po": {"effective_coordination_number": 4.48, "oxygen_bond_angstrom": 2.147, "share_of_its_oxygens_on_Si": 0.24, "share_of_its_oxygens_on_Hf": 0.72}}, "Si_O_Si_bridges": 42, "oxygens_on_one_Si": 12, "O_O_bonds": 0}, "structure_from_the_learned_potentials": {"cell_angstrom": [10.5, 10.5, 30.0], "elements": "Si O Si O O O O O O Si O O Si O O O Si O O O Si O O O Si O O O O O Si O Si Si Si Si Si Si O O O O O Si Si O O O Si O O Si O Si Si O O Si O Si O O O O Si O O O O O Si O O Hf O O O O O O O O Hf Hf O Hf O O Hf O O O O O O O O O Hf Hf Hf Hf Hf Hf Hf O Hf O O O O O Hf Hf Hf Hf O O O Hf O O O Hf O O O Hf O O O O O Hf Hf O O O O Hf O Hf O O O Po Po O Po In O O In O Po O O Po Po O O O O O O O O", "tags": "00101001100001000111111100000101000011100011011011010110011001000110111021122122111211212121211222121211122111121121221122221122221212211212122111111111111111111111111", "positions_angstrom": [[4.132, 8.754, 6.192], [2.688, 8.373, 5.49], [9.356, 1.774, 13.75], [7.721, 10.191, 6.553], [3.208, 7.034, 14.673], [3.812, 10.216, 6.8], [1.936, 1.716, 6.311], [6.578, 3.488, 11.013], [9.704, 5.746, 14.846], [5.612, 3.394, 6.904], [0.353, 2.418, 8.4], [10.269, 0.332, 6.906], [8.254, 7.881, 8.728], [9.057, 2.725, 10.563], [8.756, 3.938, 8.163], [3.432, 5.638, 8.61], [9.342, 2.672, 8.994], [2.124, 1.918, 11.215], [4.556, 7.449, 12.3], [5.433, 5.788, 10.303], [4.978, 7.384, 10.745], [4.067, 3.283, 10.373], [10.402, 6.174, 18.96], [1.26, 6.964, 12.747], [0.407, 1.832, 6.862], [3.043, 1.366, 8.58], [9.001, 9.326, 8.71], [4.945, 4.82, 6.481], [0.233, 7.231, 5.812], [9.716, 5.874, 11.542], [9.237, 6.753, 6.25], [3.599, 7.796, 9.987], [8.638, 3.799, 6.536], [2.546, 6.866, 9.235], [3.883, 5.871, 7.055], [1.753, 7.31, 6.338], [0.836, 5.836, 11.64], [8.198, 2.094, 16.592], [4.42, 0.608, 10.796], [9.83, 2.774, 6.035], [2.514, 5.866, 6.16], [5.71, 3.415, 8.508], [3.684, 9.864, 18.105], [1.7, 2.84, 12.548], [7.04, 8.724, 6.334], [5.057, 8.961, 20.358], [9.462, 0.118, 13.797], [8.46, 1.379, 8.516], [5.428, 4.115, 10.001], [7.0, 0.841, 10.743], [4.424, 7.41, 7.08], [8.658, 7.091, 11.655], [5.634, 8.903, 5.53], [4.407, 6.631, 13.669], [7.639, 2.254, 11.248], [9.16, 6.843, 7.873], [8.917, 5.226, 5.822], [3.415, 1.77, 10.188], [8.01, 7.264, 10.181], [3.354, 1.25, 7.012], [6.888, 8.104, 7.856], [1.361, 4.373, 12.05], [7.098, 3.296, 6.239], [4.581, 2.198, 6.5], [8.854, 0.055, 7.666], [6.084, 10.092, 12.827], [5.845, 8.79, 10.551], [1.863, 7.658, 7.957], [8.996, 0.765, 17.075], [1.546, 0.698, 16.483], [5.8, 10.307, 11.24], [8.114, 7.74, 5.588], [9.16, 1.472, 24.455], [6.664, 10.105, 20.434], [8.141, 4.984, 20.712], [6.351, 1.469, 24.506], [9.161, 4.974, 24.453], [6.004, 8.954, 16.781], [1.421, 3.221, 22.694], [3.916, 8.47, 24.456], [2.598, 8.324, 20.74], [3.318, 4.945, 20.918], [7.833, 6.102, 14.753], [10.455, 10.219, 24.082], [8.17, 8.236, 15.358], [4.021, 3.055, 20.141], [3.911, 1.477, 24.451], [5.711, 6.998, 14.606], [7.788, 1.471, 22.983], [7.574, 6.875, 12.83], [3.952, 6.72, 22.497], [1.447, 10.285, 19.399], [9.167, 8.472, 24.456], [6.068, 3.411, 19.495], [2.428, 6.717, 18.71], [3.908, 4.974, 24.457], [6.35, 4.97, 24.507], [3.946, 3.228, 22.497], [5.964, 3.913, 17.522], [5.205, 6.721, 24.082], [8.267, 9.029, 17.287], [2.54, 4.972, 22.981], [8.145, 3.087, 19.979], [8.854, 6.877, 20.223], [0.979, 8.244, 19.221], [6.671, 3.221, 22.693], [10.458, 6.721, 24.078], [4.685, 3.958, 15.783], [6.588, 1.833, 16.462], [7.524, 1.442, 20.901], [2.622, 3.775, 18.964], [9.197, 3.22, 22.499], [1.266, 4.905, 18.204], [5.304, 0.465, 17.63], [7.788, 4.971, 22.982], [3.418, 10.228, 20.156], [9.2, 10.219, 22.498], [1.101, 4.972, 24.504], [8.065, 3.33, 17.725], [0.221, 0.928, 18.24], [1.101, 1.47, 24.51], [6.357, 8.472, 24.508], [6.674, 10.22, 22.69], [5.2, 3.221, 24.08], [4.128, 0.757, 15.817], [5.077, 0.93, 19.708], [6.676, 6.722, 22.696], [5.208, 10.219, 24.081], [1.424, 10.221, 22.694], [3.951, 10.218, 22.499], [7.688, 8.45, 20.906], [9.201, 6.722, 22.496], [9.805, 2.129, 19.5], [2.543, 8.472, 22.982], [2.537, 1.472, 22.983], [2.802, 2.858, 13.731], [1.804, 5.075, 16.343], [1.427, 6.723, 22.688], [4.967, 5.507, 18.327], [10.451, 3.22, 24.082], [4.382, 5.09, 13.143], [7.792, 8.471, 22.984], [1.108, 8.47, 24.505], [8.951, 2.443, 15.178], [9.254, 8.547, 12.128], [2.758, 9.712, 15.772], [0.735, 9.251, 13.065], [0.834, 2.821, 17.483], [4.031, 6.724, 20.164], [7.745, 9.209, 13.586], [10.245, 9.212, 17.865], [2.853, 1.578, 20.84], [1.153, 6.358, 14.849], [0.276, 2.275, 13.159], [5.228, 3.42, 13.902], [6.976, 4.367, 14.222], [8.071, 7.539, 18.468], [2.679, 2.638, 16.334], [5.131, 7.069, 16.689], [4.328, 2.423, 17.835], [1.408, 6.288, 10.199], [8.063, 2.108, 12.802], [6.782, 5.784, 16.592], [10.315, 8.154, 20.663], [2.405, 10.274, 13.825], [0.716, 8.501, 14.928], [7.122, 10.304, 18.501]]}, "structure_after_r2SCAN": {"cell_angstrom": [10.5, 10.5, 30.0], "elements": "Si O Si O O O O O O Si O O Si O O O Si O O O Si O O O Si O O O O O Si O Si Si Si Si Si Si O O O O O Si Si O O O Si O O Si O Si Si O O Si O Si O O O O Si O O O O O Si O O Hf O O O O O O O O Hf Hf O Hf O O Hf O O O O O O O O O Hf Hf Hf Hf Hf Hf Hf O Hf O O O O O Hf Hf Hf Hf O O O Hf O O O Hf O O O Hf O O O O O Hf Hf O O O O Hf O Hf O O O Po Po O Po In O O In O Po O O Po Po O O O O O O O O", "tags": "00101001100001000111111100000101000011100011011011010110011001000110111021122122111211212121211222121211122111121121221122221122221212211212122111111111111111111111111", "positions_angstrom": [[4.132, 8.754, 6.192], [2.688, 8.373, 5.49], [9.341, 1.61, 13.683], [7.721, 10.191, 6.553], [3.184, 6.749, 14.668], [3.812, 10.216, 6.8], [1.936, 1.716, 6.311], [6.555, 3.399, 11.017], [9.675, 5.474, 14.604], [5.612, 3.394, 6.904], [0.353, 2.418, 8.4], [10.269, 0.332, 6.906], [8.254, 7.881, 8.728], [9.037, 2.693, 10.557], [8.756, 3.938, 8.163], [3.432, 5.638, 8.61], [9.342, 2.672, 8.994], [2.118, 1.801, 11.178], [4.5, 7.301, 12.32], [5.418, 5.727, 10.302], [4.954, 7.3, 10.774], [4.063, 3.217, 10.38], [10.242, 5.863, 18.723], [1.258, 6.804, 12.654], [0.407, 1.832, 6.862], [3.043, 1.366, 8.58], [9.001, 9.326, 8.71], [4.945, 4.82, 6.481], [0.233, 7.231, 5.812], [9.702, 5.728, 11.414], [9.237, 6.753, 6.25], [3.584, 7.773, 10.022], [8.638, 3.799, 6.536], [2.546, 6.866, 9.235], [3.883, 5.871, 7.055], [1.753, 7.31, 6.338], [0.816, 5.699, 11.545], [8.19, 1.867, 16.478], [4.417, 0.538, 10.772], [9.83, 2.774, 6.035], [2.514, 5.866, 6.16], [5.71, 3.415, 8.508], [3.656, 9.585, 17.841], [1.661, 2.711, 12.496], [7.04, 8.724, 6.334], [4.924, 8.493, 19.95], [9.423, -0.048, 13.746], [8.46, 1.379, 8.516], [5.418, 4.059, 10.015], [6.984, 0.761, 10.695], [4.424, 7.41, 7.08], [8.606, 6.898, 11.598], [5.634, 8.903, 5.53], [4.366, 6.381, 13.63], [7.624, 2.173, 11.219], [9.16, 6.843, 7.873], [8.917, 5.226, 5.822], [3.416, 1.71, 10.178], [7.988, 7.208, 10.139], [3.354, 1.25, 7.012], [6.888, 8.104, 7.856], [1.322, 4.227, 11.948], [7.098, 3.296, 6.239], [4.581, 2.198, 6.5], [8.854, 0.055, 7.666], [6.067, 10.034, 12.807], [5.836, 8.698, 10.584], [1.863, 7.658, 7.957], [8.953, 0.504, 16.918], [1.583, 0.512, 16.451], [5.79, 10.235, 11.219], [8.114, 7.74, 5.588], [8.987, 1.059, 24.199], [6.522, 9.71, 20.218], [8.028, 4.636, 20.497], [6.178, 1.057, 24.249], [8.988, 4.561, 24.196], [6.0, 8.798, 16.441], [1.248, 2.808, 22.437], [3.743, 8.057, 24.2], [2.459, 7.955, 20.514], [3.006, 4.512, 20.59], [7.792, 5.781, 14.582], [10.282, 9.806, 23.826], [8.148, 7.916, 15.194], [3.937, 2.662, 19.916], [3.738, 1.064, 24.195], [5.691, 6.706, 14.541], [7.615, 1.058, 22.726], [7.478, 6.552, 12.683], [3.779, 6.307, 22.24], [1.382, 9.9, 19.161], [8.994, 8.06, 24.199], [5.98, 3.101, 19.413], [2.309, 6.39, 18.484], [3.735, 4.561, 24.2], [6.177, 4.557, 24.25], [3.773, 2.815, 22.24], [5.953, 3.638, 17.458], [5.032, 6.308, 23.826], [8.227, 8.753, 17.095], [2.367, 4.559, 22.724], [8.127, 2.697, 19.917], [8.697, 6.523, 19.996], [0.844, 7.896, 19.03], [6.498, 2.808, 22.436], [10.285, 6.308, 23.821], [4.606, 3.765, 15.735], [6.592, 1.612, 16.27], [7.415, 1.02, 20.665], [2.743, 3.489, 18.423], [9.024, 2.807, 22.242], [1.133, 4.64, 18.035], [5.314, 0.183, 17.409], [7.615, 4.558, 22.725], [3.307, 9.843, 19.908], [9.027, 9.807, 22.242], [0.928, 4.559, 24.247], [8.032, 3.036, 17.664], [0.162, 0.632, 18.08], [0.928, 1.057, 24.253], [6.184, 8.06, 24.251], [6.501, 9.807, 22.434], [5.027, 2.808, 23.824], [4.195, 0.484, 15.6], [4.981, 0.547, 19.579], [6.503, 6.31, 22.439], [5.035, 9.806, 23.824], [1.251, 9.809, 22.437], [3.778, 9.805, 22.243], [7.491, 8.025, 20.663], [9.028, 6.31, 22.239], [9.772, 1.754, 19.42], [2.37, 8.059, 22.726], [2.364, 1.059, 22.726], [2.727, 2.754, 13.7], [1.618, 4.795, 16.171], [1.254, 6.31, 22.432], [4.992, 5.293, 18.212], [10.278, 2.807, 23.826], [4.377, 4.864, 13.048], [7.62, 8.058, 22.727], [0.935, 8.057, 24.249], [8.991, 2.283, 15.118], [9.162, 8.331, 12.168], [2.774, 9.571, 15.648], [0.658, 9.126, 13.014], [0.678, 2.596, 17.413], [3.882, 6.337, 19.979], [7.662, 9.029, 13.547], [10.175, 8.901, 17.652], [2.702, 1.223, 20.529], [1.092, 6.171, 14.701], [0.238, 2.1, 13.047], [5.108, 3.176, 13.875], [6.89, 4.056, 14.143], [7.917, 7.243, 18.214], [2.631, 2.543, 16.403], [5.26, 6.842, 16.606], [4.419, 2.069, 17.694], [1.394, 6.215, 10.128], [8.042, 1.952, 12.758], [6.814, 5.482, 16.47], [10.138, 7.817, 20.436], [2.253, 10.196, 13.741], [0.628, 8.291, 14.816], [7.074, 9.99, 18.327]]}, "run_times": ["melt and quench of 2 cells with the learned potential PET-MAD, 64 runs (167 atoms): 2,156 to 4,934 s each on 4 vCPUs (AMD EPYC, Intel Xeon).", "r²SCAN relaxation, 125 runs (167 atoms): 555 to 2,486 s each on 16 vCPUs (AMD EPYC, Intel Xeon).", "HSE06 single point, 4 runs (167 atoms): 668 to 1,699 s each on 16 vCPUs (AMD EPYC, Intel Xeon)."]}